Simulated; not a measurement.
{"subject": "Diffusion of one Ru adatom on W(110) with Pt in a quarter of its top layer", "series": ["Adatoms on W(110) with Pt in a quarter of its top layer, in which the adatom changes", "Ru adatoms on W(110), with a solute in a quarter of its top layer, in which the solute changes"], "substrate": "The cell has Pt₄W₆₀ and one adatom, in 10.95 × 10.95 Å at 109°, and is 22.2 Å high. It was cut from the bcc crystal (a = 3.162 Å in r²SCAN+rVV10), with close-packed rows along x, and its lowest 32 atoms are held. The added element's arrangement is a chosen model, p(2×2), and wasn't compared with others, such as mixed, clustered or misfitted ones. The clean slab was relaxed in each semilocal method, also from one random shake, which found nothing lower by over 0.02 eV. No other reconstruction was tried, whatever the real face does.", "method": {"r²SCAN+rVV10": "Plane-wave PAW in the DFT code, with a cutoff of 570 eV (the middle of a smooth one), 3 × 3 k-points centred on Γ, Gaussian smearing of 0.15 eV extrapolated to zero, and a dipole correction. Spin is collinear, with a free moment. Each site and saddle is converged to 0.03 eV/Å on DFT's own forces, and each saddle's DFT curvature along its path is negative or nearly zero, unless a doubt says otherwise. Forces had an SCF tolerance of 1e-6 eV an atom, which is looser than the default. Each energy had the default, and the program's search for lower electronic states.", "PBEsol": "Converged in the same way at its own lattice constant (-0.2%), with a cutoff of 420 eV. r²SCAN+rVV10's points didn't give its barriers, so it had a search of its own, from those paths.", "RPBE": "Converged in the same way at its own lattice constant (+1.1%), with a cutoff of 420 eV. r²SCAN+rVV10's points didn't give its barriers, so it had a search of its own, from those paths.", "search": "The learned potential PET-MAD-S v1.6.0 and then PET-OMat-S v1.0.0, corrected to this case's 33 r²SCAN+rVV10 points, proposed the structures. From 14 unlike places it found 2 sites and traced 4 paths between sites, and 5 exchanges with one surface atom, of which DFT followed the lowest if it came within about 0.6 eV of the hops. Every energy here is DFT's, but which sites a saddle joins, and the stability of each point in other directions, rest on that corrected potential.", "left_out": "The energies have no zero-point or thermal part, and no spin–orbit coupling. The cell is neutral, and the surface has no defects but those named."}, "known_errors": ["No measurement on a strained, capped, alloyed or partly covered metal was compared. Against 87 measured barriers on flat faces, mostly of metals, r²SCAN+rVV10's median error is 26% (0.08 eV), more often too high than too low, which misses our mark of 20%. Between cases that share an adatom or a substrate and differ by over 0.1 eV, it has the right order in 169 of 186 pairs, with a mean error of 47% of the mean difference. The measurements have errors too, and those of different laboratories sometimes differ severalfold. On the 67 that all three have, the median errors are 25% in r²SCAN+rVV10, 26% in PBEsol and 19% in RPBE.", "Against 26 measured adsorption energies of metal atoms, nearly all on metals, r²SCAN+rVV10's median error is 26% (0.53 eV; always guessing the measured median gives 15%), and it binds too strongly in 21. That misses our mark of 10%.", "A harder search from other starts, begun on another potential, was made for 24 random cases of this sort. It changed none of 31 barriers by over 0.03 eV, and 2 more had a value in only one of the searches. Rearranged structures are only met by chance, and it met one over 0.1 eV below the usual search's lowest in 1 of those cases. In one its lowest site was 1.6 eV (20%) higher.", "In 15 random cases on flat metals, two more layers with a finer k-mesh and more vacuum changed barriers by a mean of 0.01 eV (2% of their mean size) and at most 0.03 eV, and adsorption energies by a mean of 0.04 eV (1% or less of their mean size) and at most 0.14 eV. In 1 case the larger cell gave no barrier. In one more the two cells' lowest sites were unlike structures, 2.8 eV apart.", "In 11 random cases on flat metals, a wider cell changed barriers by a mean of 0.01 eV (3% of their mean size) and at most 0.07 eV, and adsorption energies by a mean of 0.04 eV (1% of their mean size) and at most 0.11 eV. In one more the two cells' lowest sites were unlike structures, 1.1 eV apart."], "meanings": "An adsorption energy is from the clean slab and the free atom, and is negative where the atom binds. A barrier for hopping is the highest saddle on the lowest route that was found from the adatom's lowest site to a copy of it, less that site's energy. A structure counts as rearranged, and not as a site, if an atom of the slab has left its place, or if the adatom lies over 2 Å below where it would touch the slab from above (by covalent radii). In an exchange the adatom takes a surface atom's place, and that atom becomes the adatom. Its barrier also counts from the lowest site.", "energies_eV": {"barrier for hopping, in the easiest direction": {"r²SCAN+rVV10": 1.202, "PBEsol": 1.299, "RPBE": 1.254}, "barrier for exchange with a surface atom": {"r²SCAN+rVV10": 1.017, "PBEsol": 1.038, "RPBE": 0.85}, "adsorption energy": {"r²SCAN+rVV10": -6.413, "PBEsol": -7.459, "RPBE": -6.02}}, "agreement_between_methods": ["The barrier for hopping spans 0.097 eV among these 3 methods, or 8% of their mean size.", "The adsorption energy spans 1.439 eV among these 3 methods, or 22% of their mean size.", "Of the easiest hop and exchange, exchange is lower in r²SCAN+rVV10, PBEsol and RPBE.", "They agree on the sign of each energy that more than one of them gives."], "rates_per_second": {"about": "At 25, 100, 250 and 400 °C, for crossing one copy of that saddle from the site that its barrier counts from, by transition-state theory with no tunnelling or recrossing. Every method takes r²SCAN+rVV10's prefactors, which treat the adatom alone, on a held slab, as a quantum harmonic oscillator. The prefactors haven't been checked against measurements, and an error of 0.1 eV in a barrier changes a rate 49-fold at 25 °C and 5.6-fold at 400 °C.", "hopping, in the easiest direction": {"prefactor": "1.8e12, 1.8e12, 1.8e12, 1.8e12 (from vibrations of 1.7, 3.8 and 7.3 THz at the site, and 4.3 and 6.3 THz across the saddle)", "r²SCAN+rVV10": "8.7e-9, 1.0e-4, 4.7e0, 1.8e3", "PBEsol": "2.0e-10, 5.1e-6, 5.5e-1, 3.3e2", "RPBE": "1.1e-9, 2.1e-5, 1.5e0, 7.3e2", "fastest_over_slowest": "44, 20, 8.6, 5.3"}, "exchange with a surface atom": {"prefactor": "1.8e12, 1.8e12, 1.8e12, 1.8e12 (assumed to be that for hopping in the easiest direction, so these rates may be tenfold off or more)", "r²SCAN+rVV10": "1.2e-5, 3.3e-2, 2.8e2, 4.3e4", "PBEsol": "5.1e-6, 1.7e-2, 1.8e2, 3.0e4", "RPBE": "7.7e-3, 5.9e0, 1.2e4, 7.7e5", "fastest_over_slowest": "1.5e3, 3.5e2, 65, 26"}}, "routes_in_r²SCAN+rVV10": {"barrier for hopping, in the easiest direction": "Routes of this height span the whole plane. On the corrected potential one of them has 2 moves, of 3.0 and 2.5 Å, and advances by (-5.5, 0.0) Å.", "barrier for exchange with a surface atom": "On the corrected potential the Pt atom that is pushed out ends 3.3 Å from where the adatom was."}, "sites_and_saddles_in_r²SCAN+rVV10": {"lowest site": {"place": "0.3 Å from a long bridge (the lattice's own site)", "nearest_neighbours_A": "2 W at 2.38, 1 W at 2.64", "height_over_the_clean_slab's_outermost_atom_A": 1.79, "most_displaced_atom_of_the_slab": "Pt, by 0.09 Å", "adatom's_Bader_charge_e": -0.53, "adatom's_Hirshfeld_moment_muB": 0.0, "change_in_the_work_function_eV": -0.34, "atoms_around_the_adatom_A": "Ru 0.00 0.00 0.00; W -0.67 -1.48 -1.73; W 1.17 1.13 -1.73; W -1.60 1.13 -1.77; Pt 2.08 -1.47 -1.76; W 0.26 -0.18 -3.92; Pt 0.32 3.72 -1.82; Pt -3.40 -1.54 -1.82"}, "saddle of the hop": {"energy_over_the_lowest_site_eV": 1.202, "place": "a short bridge", "nearest_neighbours_A": "1 W at 2.26", "height_over_the_clean_slab's_outermost_atom_A": 1.86, "most_displaced_atom_of_the_slab": "Pt, by 0.33 Å", "adatom's_Bader_charge_e": -0.23, "adatom's_Hirshfeld_moment_muB": 1.14, "cell's_moment_muB": 1.03, "change_in_the_work_function_eV": -0.38, "adatom's_rough_share_of_the_motion_along_the_path": 0.91, "atoms_around_the_adatom_A": "Ru 0.00 0.00 0.00; W -1.39 0.06 -1.78; Pt 1.68 0.12 -1.85; W 0.43 2.52 -1.81; W -0.48 -2.51 -1.84; W 2.23 -2.58 -1.84; W -2.30 2.68 -1.89"}, "saddle of the exchange": {"energy_over_the_lowest_site_eV": 1.017, "nearest_neighbours_A": "1 W at 2.42, 2 W at 2.50, 1 Pt at 2.56", "height_over_the_clean_slab's_outermost_atom_A": 1.32, "most_displaced_atom_of_the_slab": "Pt, by 1.91 Å, with its neighbours 1 Ru at 2.56, 1 W at 2.57, 2 W at 2.60 Å", "adatom's_Bader_charge_e": -0.49, "adatom's_Hirshfeld_moment_muB": 0.56, "cell's_moment_muB": 0.54, "change_in_the_work_function_eV": 0.0, "adatom's_rough_share_of_the_motion_along_the_path": 0.49, "atoms_around_the_adatom_A": "Ru 0.00 0.00 0.00; W -1.17 -1.65 -1.33; W 1.64 -1.35 -1.32; W -1.82 1.10 -1.32; Pt 1.47 2.09 0.15; W -0.15 -0.21 -3.46; W 3.39 1.11 -1.31; W -0.08 3.56 -1.31"}, "end of the exchange": {"nearest_neighbours_A": "1 W at 2.56, 1 W at 2.57, 1 W at 2.58, 1 Pt at 2.59, 2 W at 2.78, 1 W at 2.79, 1 W at 2.96, 2 W at 3.05", "height_over_the_clean_slab's_outermost_atom_A": -0.04, "most_displaced_atom_of_the_slab": "Pt, by 2.38 Å, with its neighbours 1 W at 2.50, 1 Ru at 2.59, 1 W at 2.71, 1 W at 2.72 Å", "place": "in the place of the atom that it pushed out", "adatom's_Bader_charge_e": -0.62, "adatom's_Hirshfeld_moment_muB": 0.0, "change_in_the_work_function_eV": -0.12, "atoms_around_the_adatom_A": "Ru 0.00 0.00 0.00; W -0.79 -1.11 -2.16; W 1.02 -2.36 0.06; W -2.57 0.17 0.06; Pt 1.08 1.52 1.80; W 2.76 0.25 0.10; W -0.69 2.69 0.10; W 1.08 1.53 -2.08; W -1.71 -2.42 -0.01; W -1.65 1.48 -2.10; W 1.95 -1.06 -2.10; W 2.10 2.98 0.05"}, "other site 1": {"energy_over_the_lowest_site_eV": 0.009, "nearest_neighbours_A": "1 W at 2.38, 1 Pt at 2.50, 2 W at 2.60", "height_over_the_clean_slab's_outermost_atom_A": 1.7, "most_displaced_atom_of_the_slab": "Pt, by 0.72 Å", "adatom's_Bader_charge_e": -0.46, "adatom's_Hirshfeld_moment_muB": 0.0, "change_in_the_work_function_eV": -0.25, "atoms_around_the_adatom_A": "Ru 0.00 0.00 0.00; W 0.96 1.36 -1.71; Pt -1.27 -1.80 -1.18; W -1.77 0.96 -1.65; W 1.49 -1.35 -1.65; W -0.06 -0.08 -3.86"}}, "in_the_other_searches": {"PBEsol": {"lowest site": {"nearest_neighbours_A": "1 W at 2.39, 1 Pt at 2.50, 2 W at 2.59", "size_of_the_adatom's_moment_muB": 0.0}, "saddle of the easiest hop": {"place": "a short bridge", "nearest_neighbours_A": "1 W at 2.23", "size_of_the_adatom's_moment_muB": 0.0}}, "RPBE": {"lowest site": {"nearest_neighbours_A": "1 W at 2.42, 1 Pt at 2.54, 2 W at 2.63", "size_of_the_adatom's_moment_muB": 0.0}, "saddle of the easiest hop": {"place": "a short bridge", "nearest_neighbours_A": "1 W at 2.26", "size_of_the_adatom's_moment_muB": 0.0}}}, "clean_surface": {"work_function_eV": {"r²SCAN+rVV10": 4.91, "PBEsol": 4.87, "RPBE": 4.64}, "top_layer's_d_band_centre_from_the_Fermi_level_eV": {"r²SCAN+rVV10": {"Pt": -3.14, "W": -0.11}}}, "free_atom": {"moment_muB": {"r²SCAN+rVV10": 4.0, "PBEsol": 4.0, "RPBE": 4.0}}, "run_times": ["r²SCAN+rVV10 relaxation of a bulk metal in the DFT code (1 atoms): 9 s on 8 vCPUs (AMD EPYC).", "r²SCAN+rVV10 relaxation of a clean slab (64 atoms): 638 s on 16 vCPUs (AMD EPYC).", "search for sites and paths on the learned potential PET-MAD-S v1.6.0 (65 atoms): 260 s on 8 vCPUs (Intel Xeon).", "r²SCAN+rVV10 single points that steer the search in the DFT code, 7 runs (65 atoms): 301 to 800 s each on 16 vCPUs (AMD EPYC, AMD EPYC 9755, Intel Xeon).", "search for sites and paths on the learned potential PET-OMat-S v1.0.0, corrected to the DFT points so far, 9 runs (65 atoms): 202 to 584 s each on 8 vCPUs (AMD EPYC, Intel Xeon).", "r²SCAN+rVV10 points that settle a minimum, and its search for lower states, in the DFT code, 3 runs (65 atoms): 1,418 to 2,744 s each on 16 vCPUs (AMD EPYC, Intel Xeon).", "r²SCAN+rVV10 points that settle a saddle, and its search for lower states, in the DFT code, 2 runs (65 atoms): 991 to 2,279 s each on 16 vCPUs (AMD EPYC, AMD EPYC 9755).", "r²SCAN+rVV10 single point of a clean slab, with the search for lower states, in the DFT code (64 atoms): 1,454 s on 16 vCPUs (AMD EPYC 9755).", "r²SCAN+rVV10 states of a free atom in the DFT code (1 atoms): 60 s on 8 vCPUs (AMD EPYC).", "r²SCAN+rVV10 single points for the adatom's vibrations in the DFT code, 2 runs (65 atoms): 391 to 2,366 s each on 16 vCPUs (Intel Xeon, Intel Xeon Platinum 8488C).", "PBEsol relaxation of a bulk metal in the DFT code (1 atoms): 8 s on 8 vCPUs (AMD EPYC).", "PBEsol relaxation of a clean slab, 2 runs (64 atoms): 32 to 276 s each on 16 vCPUs (AMD EPYC, Intel Xeon).", "PBEsol single point of a clean slab, with the search for lower states, in the DFT code (64 atoms): 277 s on 16 vCPUs (Intel Xeon).", "PBEsol states of a free atom in the DFT code (1 atoms): 14 s on 8 vCPUs (AMD EPYC).", "PBEsol points that settle a minimum, and its search for lower states, in the DFT code, 3 runs (65 atoms): 540 to 826 s each on 16 vCPUs (AMD EPYC 9755, Intel Xeon).", "PBEsol points that settle a saddle, and its search for lower states, in the DFT code, 2 runs (65 atoms): 508 to 871 s each on 16 vCPUs (Intel Xeon).", "PBEsol single points that steer the search in the DFT code, 2 runs (65 atoms): 184 to 251 s each on 16 vCPUs (AMD EPYC 9755, Intel Xeon).", "RPBE relaxation of a bulk metal in the DFT code (1 atoms): 7 s on 8 vCPUs (AMD EPYC).", "RPBE relaxation of a clean slab, 2 runs (64 atoms): 26 to 641 s each on 16 vCPUs (Intel Xeon, Intel Xeon Platinum 8488C).", "RPBE single point of a clean slab, with the search for lower states, in the DFT code (64 atoms): 253 s on 16 vCPUs (AMD EPYC).", "RPBE states of a free atom in the DFT code (1 atoms): 16 s on 8 vCPUs (AMD EPYC).", "RPBE points that settle a minimum, and its search for lower states, in the DFT code, 3 runs (65 atoms): 327 to 455 s each on 16 vCPUs (AMD EPYC, AMD EPYC 9755, Intel Xeon).", "RPBE points that settle a saddle, and its search for lower states, in the DFT code, 2 runs (65 atoms): 569 to 909 s each on 16 vCPUs (Intel Xeon, Intel Xeon 6975P-C).", "RPBE single points that steer the search in the DFT code, 2 runs (65 atoms): 117 to 373 s each on 16 vCPUs (AMD EPYC, Intel Xeon)."]}